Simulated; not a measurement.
{"reaction": "[Y(NCO)3]2 → 2 Y(NCO)3", "what": "Splitting the dimer of tris(isocyanato)yttrium, in the gas", "ligands": {"NCO": "isocyanato"}, "about": "Each species is calculated as one uncharged molecule in vacuum, in its lowest form found, whatever its form in a real solid, liquid or vapour. Molecules are chosen to fill series, and some have never been made.", "series": ["Splitting the dimer of M(NCO)3, in the gas", "Splitting the dimer of YZ3, in the gas"], "method": {"program": "The DFT code, in Gaussian basis sets, with all electrons and scalar relativity (X2C).", "structures": "Shapes, conformers and spins were searched with the learned potential OrbMol-v2. The lowest few of each spin were then relaxed in PBE0-D3(BJ), which also gave the harmonic vibrations. That used x2c-TZVPPall on C and H, and the energies' basis on other atoms.", "energies": "Single points on those structures, each with a search for lower electronic states, in x2c-TZVPPall (quadruple zeta from K on) with added diffuse functions, and with no counterpoise correction. Open shells are unrestricted, and so is a singlet where that lowers it. Each species has the spin that is lowest in ωB97M-V, which is the main method. ωB97M(2) is a double hybrid.", "CCSD(T)": "On restricted Hartree–Fock orbitals, in x2c-TZVPPall, plus MP2's change on going to x2c-QZVPPall with added diffuse functions. Hf to Hg instead have cc-pwCVTZ-PP and cc-pwCVQZ-PP, with core potentials. The valence is correlated, with any shells just under it, and the rest is frozen. It isn't extrapolated to a complete basis.", "thermal_terms": "An ideal gas at 1 bar, of rigid rotors with PBE0-D3(BJ)'s unscaled harmonic vibrations. The entropy of modes under about 100 cm⁻¹ is damped by Grimme's formula. Only one conformer counts, so entropies and free energies of floppy molecules are rough. All the methods share these terms, and the spin–orbit shift.", "charges_and_bond_orders": "Intrinsic charges and spin populations come from the DFT code's own form of intrinsic atomic orbitals, and bond orders are Wiberg–Mayer indices in similar orbitals.", "spin_orbit_coupling": "Its shift is that of self-consistent two-component PBE0, in a triple-zeta basis with spin–orbit core potentials on heavy atoms. A light degenerate radical has its first-order lowering instead, and a free F, Cl or Br atom has its hydride's shift plus that lowering (an atom's from the DFT code's built-in PBE atom)."}, "check_against_measurements": "This reaction counts as unchecked, as the check had too few cases like it. On 20 measured enthalpies of splitting dimers (halides of Li, Na, K, Al, Ga, In, Sn and Fe, and Al2Me6), ωB97M-V is off by a mean of 5 kJ/mol (3.1%), and passes the marks that were set beforehand.", "check_of_the_search": "Of 139 random reactions that were searched again, with 2.5 times the effort and other random starts, 0 of 263 species and 2 of 32 saddles came out over 4 kJ/mol lower. The largest fall in a barrier was 41 kJ/mol (13%). The reaction enthalpies moved by a mean of 0.1 kJ/mol (0.04%). That leaves out 1 whose repeat hadn't ended.", "products_less_reactants": {"enthalpy_at_298_K_kJ_per_mol": {"ωB97M-V": 238.2, "PBE0-D3(BJ)": 224.0, "r²SCAN-D4": 224.1, "ωB97M(2)": 243.0, "CCSD(T)": 253.9}, "agreement": "The 5 values agree on its sign. They span 30 kJ/mol, or 13% of ωB97M-V's.", "its_parts_kJ_per_mol": {"ωB97M-V electronic energy": 242.9, "spin–orbit shift": 0.0, "PBE0-D3(BJ) zero-point energy": -4.1, "heating to 298 K": -0.5}, "PBE0-D3(BJ)_entropy_at_298_K_J_per_mol_K": 188, "ωB97M-V_Gibbs_energy_at_1_bar_kJ_per_mol": {"298 K": 182, "500 K": 143, "700 K": 105}, "D3(BJ)_dispersion's_part_of_PBE0's_value_kJ_per_mol": 16.2}, "ceilings_on_the_rate": {"method": "A rough ceiling, as no path was searched: the equilibrium constant, times the rate at which the two products would rejoin if every collision of hard spheres 5 Å across did so, and at most kT/h. A barrier to rejoining, a change of spin or the need to line up makes the real rate lower, perhaps by powers of ten. It's the forward rate alone, in the high-pressure limit, so a small molecule at a reactor's pressure can be far slower, and a surface far faster. The rates aren't checked against measurements, and an error of 10 kJ/mol changes one 8-fold at 300 °C. The methods share their entropies, whose error can be tenfold too, and isn't in the spread.", "200 °C": {"log10_of_the_rate_per_s": {"ωB97M-V": -7.1, "PBE0-D3(BJ)": -5.5, "r²SCAN-D4": -5.6, "ωB97M(2)": -7.6, "CCSD(T)": -8.8}, "spread_across_methods_in_powers_of_ten": 3.3, "in_ωB97M-V": {"set_by": "the products' parting", "ΔH_kJ_per_mol": 235, "log10_of_the_prefactor_of_exp(−ΔH/RT)_per_s": 18.9}}, "300 °C": {"log10_of_the_rate_per_s": {"ωB97M-V": -2.5, "PBE0-D3(BJ)": -1.3, "r²SCAN-D4": -1.3, "ωB97M(2)": -3.0, "CCSD(T)": -4.0}, "spread_across_methods_in_powers_of_ten": 2.7, "in_ωB97M-V": {"set_by": "the products' parting", "ΔH_kJ_per_mol": 234, "log10_of_the_prefactor_of_exp(−ΔH/RT)_per_s": 18.7}}, "400 °C": {"log10_of_the_rate_per_s": {"ωB97M-V": 0.6, "PBE0-D3(BJ)": 1.7, "r²SCAN-D4": 1.7, "ωB97M(2)": 0.3, "CCSD(T)": -0.6}, "spread_across_methods_in_powers_of_ten": 2.3, "in_ωB97M-V": {"set_by": "the products' parting", "ΔH_kJ_per_mol": 232, "log10_of_the_prefactor_of_exp(−ΔH/RT)_per_s": 18.6}}}, "species": [{"species": "[Y(NCO)3]2", "name": "tris(isocyanato)yttrium dimer", "formula": "C6N6O6Y2", "spin": "singlet", "starts_relaxed": {"by the learned potential": 88, "by DFT, until clearly higher": 5}, "in_PBE0-D3(BJ)": {"bonds_to_the_centre": [{"ligand": "NCO", "count": 2, "distances_Å": {"Y–N": 2.281}, "bond_order": 0.5, "relaxed_force_constant_N_per_m": 135, "ligand's_intrinsic_charge_e": -0.49}, {"ligand": "NCO", "count": 4, "distances_Å": {"Y–N": 2.132}, "bond_order": 0.78, "relaxed_force_constant_N_per_m": 239, "ligand's_intrinsic_charge_e": -0.5}], "angles_degrees": {"N–Y–N": [113, 114, 117]}, "distance_between_the_centres_Å": 5.681, "bond_order_between_the_centres": 0.0, "centre's_charge_e": {"intrinsic": 1.49, "Bader": 2.29}, "dipole_moment_D": 0.12, "highest_filled_level_eV": -8.55, "orbital_gap_eV": 6.71, "zero_point_energy_kJ_per_mol": 208.5, "entropy_at_298_K_J_per_mol_K": 713, "strongest_harmonic_infrared_bands_[cm⁻¹,km/mol]": [[377, 550], [389, 441], [1438, 328], [2316, 11088], [2388, 478]], "atoms_Å": "Y 0.000 0.000 0.000; O -0.765 -0.119 -4.394; C -0.253 0.061 -3.313; N 0.232 0.230 -2.258; O 2.956 -2.800 1.919; C 2.185 -2.086 1.411; N 1.389 -1.355 0.883; O -0.640 3.913 2.130; C -0.479 2.899 1.575; N -0.317 1.855 1.000; Y -2.784 -1.108 -4.826; O -2.264 -4.987 -7.048; C -2.390 -3.983 -6.468; N -2.516 -2.949 -5.866; O -5.715 1.784 -6.644; C -4.949 1.046 -6.164; N -4.159 0.289 -5.665; O -2.001 -1.022 -0.435; C -2.514 -1.201 -1.516; N -3.001 -1.368 -2.570"}}, {"species": "Y(NCO)3", "name": "tris(isocyanato)yttrium", "formula": "C3N3O3Y", "spin": "singlet", "starts_relaxed": {"by the learned potential": 32, "by DFT, until clearly higher": 1}, "in_PBE0-D3(BJ)": {"bonds_to_the_centre": [{"ligand": "NCO", "count": 3, "distances_Å": {"Y–N": 2.138}, "bond_order": 0.75, "relaxed_force_constant_N_per_m": 237, "ligand's_intrinsic_charge_e": -0.51}], "angles_degrees": {"N–Y–N": [120]}, "centre's_charge_e": {"intrinsic": 1.54, "Bader": 2.28}, "dipole_moment_D": 0.01, "highest_filled_level_eV": -8.52, "orbital_gap_eV": 5.8, "zero_point_energy_kJ_per_mol": 102.2, "entropy_at_298_K_J_per_mol_K": 450, "strongest_harmonic_infrared_bands_[cm⁻¹,km/mol]": [[391, 492], [660, 76], [670, 75], [1435, 250], [2312, 6022]], "atoms_Å": "Y 0.000 0.000 0.000; O 4.196 -0.255 -1.628; C 3.108 -0.190 -1.211; N 1.987 -0.123 -0.779; O -2.121 3.975 0.157; C -1.569 2.947 0.119; N -1.000 1.888 0.080; O -2.073 -3.720 1.478; C -1.538 -2.756 1.096; N -0.985 -1.763 0.702"}}], "notes_on_the_results": {"remarks": ["No ligand's usual donor atom bridges the dimer, which other contacts hold together."]}, "run_times": ["search over shapes, conformers and spins, with the learned potential OrbMol-v2, 2 runs (10 to 20 atoms): 54 to 494 s each on 4 vCPUs (AMD EPYC).", "PBE0-D3(BJ) relaxations and vibrations, in the DFT code (20 atoms): 2,142 s on 16 vCPUs (AMD EPYC).", "single points in four functionals, with PBE0's charges and bond orders, in the DFT code (20 atoms): 203 s on 16 vCPUs (Intel Xeon).", "PBE0-D3(BJ) relaxations and vibrations, in the DFT code (10 atoms): 184 s on 8 vCPUs (AMD EPYC).", "single points in four functionals, with PBE0's charges and bond orders, in the DFT code (10 atoms): 104 s on 8 vCPUs (AMD EPYC).", "PBE0 single points without and with spin–orbit coupling, in the DFT code (20 atoms): 41 s on 16 vCPUs (AMD EPYC).", "CCSD(T) in a triple-zeta basis, and MP2 in a quadruple-zeta one, in the DFT code (20 atoms): 62 s on one H200.", "PBE0 single points without and with spin–orbit coupling, in the DFT code (10 atoms): 19 s on 4 vCPUs (AMD EPYC).", "CCSD(T) in a triple-zeta basis, and MP2 in a quadruple-zeta one, in the DFT code (10 atoms): 193 s on 16 vCPUs (Intel Xeon)."]}